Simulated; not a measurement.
{"material": "Pt₃Sn(111) on Ta₃N₅(110) (pseudobrookite structure)", "family": "metal films on covalent crystals", "design": {"metal": "Pt3Sn(111)", "substrate": "Ta3N5(110)"}, "interface": "Pt₃Sn(111) on Ta₃N₅(110) (pseudobrookite structure)", "metal_structure": "L1₂", "model": "A clean film on a clean face, at 0 K. It is strained to a common cell with at least six of its atoms to a layer, and never to a smaller one or a multiple of that, even where the two lattices match, so it usually meets the face at many different sites. The work of adhesion is the work to part them, or twice the metal's surface energy if that is less. The contact angle follows from it by the Young–Dupré equation.", "method": "r²SCAN+rVV10 with PAW at 450 eV, in the DFT code. The learned potential PET-MAD searched for the face's reconstruction and the film's placing, and DFT relaxed the lowest that it found, with the ceramic's lower half held and the film's outer layers rigid. There is no dipole correction. Each material's crystal and surface energy, and an insulator's band edges, were calculated once beforehand, and aren't among this design's timed runs.", "check_against_measurements": {"summary": "This method failed its check. The work of adhesion was compared with published wetting, mostly read at second hand. Nearly all is of liquid drops, whose works were divided by 0.78, the median ratio of the liquids' measured tensions to the calculated surface energies. On 27 pairs, changes were 0.65 J/m² off, where 0.45 was allowed and predicting none gives 0.61, and the values were 0.7 J/m² too high on average, perhaps because the measured faces were oxidised. Changes of metal on one crystal were 0.44 off, against 0.70, and changes of crystal 0.92, against 0.36. The angle was not scored, and the height and the barrier are unchecked. Only six of the listed crystals were compared, and no film of Sb, Bi or a compound.", "properties": {}}, "warnings": ["A barrier below about 1 eV may be no barrier at all, since r²SCAN's Fermi level stops near its own conduction edge, which lies up to 0.8 eV below HSE06's.", "The film is perfectly ordered, and none of its elements is let gather at a face. Its contact angle is only formal."], "work_of_adhesion_J_per_m2": 1.61, "work_to_part_J_per_m2": 1.61, "work_to_part_before_sides_relax_J_per_m2": 2.1, "work_to_part_by_PET_MAD_J_per_m2": 1.02, "given_back_as_sides_relax_J_per_m2": {"film": 0.16, "ceramic": 0.32}, "contact_angle_degrees": 93, "metal_surface_energy_J_per_m2": 1.71, "ceramic_surface_energy_mean_of_both_faces_J_per_m2": 1.48, "first_layer_above_highest_ceramic_atom_angstrom": 2.06, "first_layer_to_nearest_ceramic_atom": {"Pt–N": {"least_angstrom": 2.07, "mean_angstrom": 2.85, "film_atoms": 6, "film_atoms_near_the_least": 2, "near_means_within_angstrom": 0.35}, "Pt–Ta": {"least_angstrom": 2.68, "mean_angstrom": 3.2, "film_atoms": 6, "film_atoms_near_the_least": 3, "near_means_within_angstrom": 0.35}, "Sn–N": {"least_angstrom": 2.21, "mean_angstrom": 2.78, "film_atoms": 2, "film_atoms_near_the_least": 1, "near_means_within_angstrom": 0.35}, "Sn–Ta": {"least_angstrom": 3.31, "mean_angstrom": 3.51, "film_atoms": 2, "film_atoms_near_the_least": 1, "near_means_within_angstrom": 0.35}}, "in_the_top_angstrom_of_a_cell_of_the_bare_face": "5 N and 3 Ta", "area_angstrom2": 56.2, "film_principal_strains": [0.0456, -0.0346], "angle_as_laid_between_film_shortest_in_plane_bond_and_face_shortest_repeat_degrees": 0.0, "k_mesh": [5, 3, 1], "electron_barrier_with_HSE06_edges_eV": 0.85, "ceramic_HSE06_gap_on_its_mesh_eV": 2.29, "barrier_range_over_the_middle_atoms_eV": 0.14, "barrier_definition": "The bulk's HSE06 conduction edge, lined up on the electrostatic potential at the slab's middle atoms, less the slab's r²SCAN+rVV10 Fermi level. The range is the span of those atoms' line-ups. That span is between single sites of a thin, relaxed slab, and isn't the mean's error. In 173 test designs the innermost atoms alone moved the mean by at most about 0.25 eV.", "bulk_HSE06_and_r2SCAN_edges_seconds_on_16_CPUs": 50, "crystals": ["Ta₃N₅ is indexed in Cmcm, with a = 3.869 Å, b = 10.242 Å, c = 10.269 Å, as DFT relaxed it. It started from the Crystallography Open Database's entry 1005006, which PET-MAD relaxed first.", "Pt₃Sn is indexed in Pm-3m, with a = 4.010 Å, as DFT relaxed it. It started from the Crystallography Open Database's entry 1523555, which PET-MAD relaxed first."], "structure_relaxed_by_PET_MAD": {"cell_angstrom": [[0.0, 5.474, 0.0], [-10.269, 0.0, 0.0], [0.0, 0.0, 29.537]], "elements": ["N", "N", "N", "Ta", "Ta", "Ta", "N", "N", "N", "N", "Ta", "Ta", "Ta", "N", "N", "N", "N", "N", "N", "Ta", "Ta", "Ta", "N", "N", "N", "N", "Ta", "Ta", "Ta", "N", "N", "N", "N", "N", "N", "Ta", "Ta", "Ta", "N", "N", "N", "N", "Ta", "Ta", "Ta", "N", "N", "N", "Pt", "Pt", "Pt", "Pt", "Pt", "Pt", "Sn", "Sn", "Pt", "Pt", "Pt", "Pt", "Pt", "Pt", "Sn", "Sn", "Pt", "Pt", "Pt", "Pt", "Pt", "Pt", "Sn", "Sn", "Pt", "Pt", "Pt", "Pt", "Pt", "Pt", "Sn", "Sn"], "positions_angstrom": [[-0.776, 0.036, 5.5], [-4.36, 0.037, 5.501], [-7.702, 4.826, 5.829], [-2.567, 4.678, 6.057], [-5.754, 4.143, 6.212], [-9.651, 4.142, 6.213], [-1.256, 3.118, 6.431], [-3.881, 3.115, 6.414], [-9.062, 2.206, 6.679], [-6.342, 2.207, 6.684], [-4.527, 1.451, 7.017], [-0.609, 1.45, 7.02], [-7.702, 0.859, 7.236], [-2.568, 0.352, 7.558], [-9.551, 5.156, 7.774], [-5.855, 5.155, 7.775], [-0.764, 1.585, 9.109], [-4.371, 1.586, 9.109], [-7.702, 0.893, 9.326], [-2.568, 0.529, 9.588], [-5.751, 5.379, 9.769], [-9.652, 5.379, 9.769], [-1.223, 4.551, 10.082], [-3.912, 4.551, 10.082], [-9.047, 3.651, 10.413], [-6.359, 3.65, 10.41], [-4.525, 2.815, 10.684], [-0.613, 2.813, 10.694], [-7.705, 2.186, 10.913], [-2.565, 1.827, 11.145], [-9.5, 1.153, 11.364], [-5.908, 1.156, 11.36], [-0.757, 2.995, 12.747], [-4.372, 3.008, 12.728], [-7.708, 2.31, 12.994], [-2.563, 1.884, 13.194], [-5.738, 1.244, 13.412], [-9.666, 1.246, 13.42], [-1.22, 0.469, 13.737], [-3.917, 0.461, 13.676], [-9.036, 5.01, 13.993], [-6.373, 5.023, 14.008], [-4.496, 4.114, 14.312], [-0.628, 4.116, 14.345], [-7.704, 3.562, 14.5], [-2.572, 3.374, 14.713], [-9.549, 2.551, 14.994], [-5.844, 2.57, 14.972], [0.248, 7.452, 16.95], [-4.976, 4.832, 17.064], [-2.523, 6.217, 17.147], [-7.661, 3.56, 17.209], [-0.177, 4.719, 17.058], [-5.293, 7.623, 16.951], [-2.584, 3.399, 16.949], [-7.618, 6.18, 17.175], [-1.631, 4.881, 19.473], [-6.722, 7.548, 19.444], [-4.116, 3.367, 19.389], [0.984, 6.162, 19.413], [-1.485, 7.628, 19.343], [-6.664, 4.823, 19.483], [-4.162, 6.173, 19.333], [0.938, 3.439, 19.391], [-3.232, 7.559, 21.722], [-8.366, 4.822, 21.722], [-0.664, 3.454, 21.722], [-5.799, 6.191, 21.722], [-3.232, 4.822, 21.722], [-8.366, 7.559, 21.722], [-0.664, 6.191, 21.722], [-5.799, 3.454, 21.722], [0.191, 7.559, 24.037], [-4.943, 4.822, 24.037], [-2.376, 6.191, 24.037], [-7.51, 3.454, 24.037], [0.191, 4.822, 24.037], [-4.943, 7.559, 24.037], [-2.376, 3.454, 24.037], [-7.51, 6.191, 24.037]]}, "structure_relaxed_by_DFT": {"cell_angstrom": [[0.0, 5.474, 0.0], [-10.269, 0.0, 0.0], [0.0, 0.0, 29.537]], "elements": ["N", "N", "N", "Ta", "Ta", "Ta", "N", "N", "N", "N", "Ta", "Ta", "Ta", "N", "N", "N", "N", "N", "N", "Ta", "Ta", "Ta", "N", "N", "N", "N", "Ta", "Ta", "Ta", "N", "N", "N", "N", "N", "N", "Ta", "Ta", "Ta", "N", "N", "N", "N", "Ta", "Ta", "Ta", "N", "N", "N", "Pt", "Pt", "Pt", "Pt", "Pt", "Pt", "Sn", "Sn", "Pt", "Pt", "Pt", "Pt", "Pt", "Pt", "Sn", "Sn", "Pt", "Pt", "Pt", "Pt", "Pt", "Pt", "Sn", "Sn", "Pt", "Pt", "Pt", "Pt", "Pt", "Pt", "Sn", "Sn"], "positions_angstrom": [[-0.776, 0.036, 5.5], [-4.36, 0.037, 5.501], [-7.702, 4.826, 5.829], [-2.567, 4.678, 6.057], [-5.754, 4.143, 6.212], [-9.651, 4.142, 6.213], [-1.256, 3.118, 6.431], [-3.881, 3.115, 6.414], [-9.062, 2.206, 6.679], [-6.342, 2.207, 6.684], [-4.527, 1.451, 7.017], [-0.609, 1.45, 7.02], [-7.702, 0.859, 7.236], [-2.568, 0.352, 7.558], [-9.551, 5.156, 7.774], [-5.855, 5.155, 7.775], [-0.764, 1.585, 9.109], [-4.371, 1.586, 9.109], [-7.702, 0.893, 9.326], [-2.568, 0.529, 9.588], [-5.751, 5.379, 9.769], [-9.652, 5.379, 9.769], [-1.223, 4.551, 10.082], [-3.912, 4.551, 10.082], [-9.041, 3.647, 10.396], [-6.362, 3.649, 10.397], [-4.53, 2.82, 10.697], [-0.607, 2.819, 10.702], [-7.703, 2.202, 10.91], [-2.559, 1.849, 11.131], [-9.502, 1.152, 11.353], [-5.9, 1.16, 11.343], [-0.731, 2.984, 12.744], [-4.38, 2.988, 12.725], [-7.696, 2.285, 12.97], [-2.559, 1.904, 13.18], [-5.719, 1.275, 13.383], [-9.673, 1.254, 13.396], [-1.219, 0.471, 13.756], [-3.9, 0.47, 13.701], [-9.028, 5.001, 13.968], [-6.363, 5.016, 13.961], [-4.524, 4.167, 14.304], [-0.597, 4.143, 14.341], [-7.684, 3.543, 14.474], [-2.565, 3.341, 14.671], [-9.518, 2.537, 14.969], [-5.846, 2.545, 14.951], [0.3, 7.398, 16.896], [-4.94, 4.77, 17.045], [-2.552, 6.226, 17.122], [-7.646, 3.533, 17.151], [-0.227, 4.664, 17.057], [-5.296, 7.597, 16.953], [-2.588, 3.374, 16.877], [-7.578, 6.132, 17.124], [-1.655, 4.872, 19.454], [-6.771, 7.531, 19.41], [-4.121, 3.303, 19.364], [0.951, 6.078, 19.342], [-1.463, 7.629, 19.258], [-6.65, 4.792, 19.433], [-4.176, 6.126, 19.33], [0.962, 3.376, 19.375], [-3.275, 7.516, 21.681], [-8.409, 4.778, 21.681], [-0.707, 3.41, 21.681], [-5.842, 6.147, 21.681], [-3.275, 4.778, 21.681], [-8.409, 7.516, 21.681], [-0.707, 6.147, 21.681], [-5.842, 3.41, 21.681], [0.148, 7.516, 23.996], [-4.986, 4.778, 23.996], [-2.419, 6.147, 23.996], [-7.554, 3.41, 23.996], [0.148, 4.778, 23.996], [-4.986, 7.516, 23.996], [-2.419, 3.41, 23.996], [-7.554, 6.147, 23.996]]}, "run_times": ["search of a film's placings with PET-MAD (80 atoms): 47 s on 16 vCPUs (AMD EPYC).", "r²SCAN+rVV10 relaxation of a slab, 5 runs (32 to 80 atoms): 91 to 367 s each on 16 vCPUs (Intel Xeon).", "r²SCAN+rVV10 levels of a slab (80 atoms): 108 s on 16 vCPUs (Intel Xeon)."]}